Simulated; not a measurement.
{"formula": "GaAlAs2", "space_group": "P-4m2", "property": "a dopant's or impurity's charge states, levels and formation energy", "of": {"defect": "Sn on As's site"}, "series": ["Guests on As's site in GaAlAs2 (P-4m2)", "Sn on As's site in different crystals"], "results": {"r²SCAN": {"method": {"name": "r²SCAN supercell at one k-point, searched from several starting structures in PBEsol, corrected for its size, and set against HSE06's band edges, with the energies of the states that are stable or nearly so from a larger supercell of 96 atoms at four k-points", "program": "VASP 6.6.1 for the supercells and the alignment of the band edges, and our DFT code for the host's permittivities, gap in HSE06 and competing phases, with our own scripts for the search, the relaxations and the size correction", "known_error": "As it's run here, 23 levels of single acceptors were 0.20 eV from measured ones on average, or 48% of their mean depth, and mostly too deep. It gave no value for 1 more, which may be the harder ones. The tests of the method as it's run here weren't blind: the calculation, and our rules for which values count, were refined after results on those cases had been seen, though nothing was fitted to them. With earlier builds and no larger supercell, a blind test missed our pass mark on 15 acceptors, whose depths were 0.20 eV from measured ones on average (75% of the mean depth), and mostly too large. Localised holes have come out as much as 0.8 eV too deep, which for Zn in Ga₂O₃ was 108% of the measured depth. Formation energies were checked only for 8 interstitial 3d metals in Si, and were 0.43 eV (16%) from measured ones on average, and mostly too low.", "formation_energies": "They are VASP's, all raised by 0.01 eV, which is our DFT code's difference from it on single points at a charge of −1, each with its own elements. That is because VASP's PAW files here are lighter."}, "values": {"stable_charges": [0, -1], "further_charges_may_be_stable": true, "transition_levels": [{"charges": "0/-1", "rests_on": "the carrier's orbital in the distorted cell without it, which avoids self-interaction", "above_valence_band_eV": 0.58, "below_conduction_band_eV": 1.27}], "formation_energy_with_fermi_level_at_valence_band_top_eV": {"+2": 2.02, "0": 1.57, "-1": 2.15}, "formation_energy_with_fermi_level_in_mid_gap_eV": 1.23, "growth_for_these_energies": {"favours_the_defect": "most", "chemical_potentials_from_elements_at_0_K_eV": {"Sn": 0.0, "As": -0.9}, "in_equilibrium_with": ["elemental Ga", "elemental Sn", "solid GaAs from the Materials Project"]}, "unpaired_electrons": {"0": 1, "-1": 0}}, "bader_charges": {"method": "Bader's partition of r²SCAN's density in our DFT code, on VASP's structures and spins, in units of e. They are usually much smaller than formal charges.", "by_the_cell's_charge": {"−1": {"guest": -1.1, "atom_that_it_replaces": -1.45, "nearest_neighbours": [{"element": "Ga", "count": 2, "mean_charge": 0.54, "in_the_perfect_crystal": 0.79}, {"element": "Al", "count": 2, "mean_charge": 2.0, "in_the_perfect_crystal": 2.11}]}}}, "second_code": {"method": "Our DFT code repeated the stable states in r²SCAN as single points on VASP's structures and spins, with its own PAW files and its own energies of the elements. It then searched each for a lower electronic state, with the spin free and the atoms held. The structures, the band edges, any change in a larger supercell and any hydrogen-like estimate are taken from the first calculation, so those aren't checked. For a localised carrier only the closed shell at its structure was repeated, since its energy is taken from that.", "levels_above_valence_band": {"(0/−1)": {"VASP_eV": 0.58, "dft_eV": 0.57, "difference_as_percent_of_the_gap": -0.2}}, "formation_energy_from_the_elements_in_mid_gap": {"VASP_eV": 2.12, "dft_eV": 2.13, "difference_as_percent": 0.3}, "search_by_charge": {"−1": "It found no state more than 0.05 eV lower."}}}, "HSE06": {"method": {"name": "HSE06 supercell at one k-point, with the atoms relaxed from where r²SCAN left them after a search in PBEsol, and corrected for its size, with r²SCAN's changes of energy in a larger supercell of 96 atoms at four k-points", "program": "Our DFT code, after the semilocal runs in VASP 6.6.1, with our own scripts for the search, the relaxations and the size correction", "known_error": "As it's run here, 22 levels of single acceptors were 0.12 eV from measured ones on average, or 29% of their mean depth. It gave no value for 2 more, which may be the harder ones. The tests of the method as it's run here weren't blind: the calculation, and our rules for which values count, were refined after results on those cases had been seen, though nothing was fitted to them. It usually binds a localised hole less deeply than the study in r²SCAN does."}, "values": {"stable_charges": [0, -1], "further_charges_may_be_stable": true, "transition_levels": [{"charges": "0/-1", "above_valence_band_eV": 0.51, "below_conduction_band_eV": 1.34}]}}, "DD-RSH-CAM": {"method": {"name": "DD-RSH-CAM supercell at one k-point, with the atoms relaxed from where r²SCAN left them after a search in PBEsol, and corrected for its size, with r²SCAN's changes of energy in a larger supercell of 96 atoms at four k-points", "program": "Our DFT code, after the semilocal runs in VASP 6.6.1, with our own scripts for the search, the relaxations and the size correction", "known_error": "As it's run here, 20 levels of single acceptors were 0.53 eV from measured ones on average, or 122% of their mean depth, and mostly too deep. We count that as a miss. It gave no value for 4 more, which may be the harder ones. The tests of the method as it's run here weren't blind: the calculation, and our rules for which values count, were refined after results on those cases had been seen, though nothing was fitted to them. Localised holes have come out over 1 eV too deep, which for Li in MgO is over 150% of the measured depth."}, "values": {"host_band_gap_eV": 2.01, "stable_charges": [0, -1], "further_charges_may_be_stable": true, "transition_levels": [{"charges": "0/-1", "above_valence_band_eV": 0.61, "below_conduction_band_eV": 1.4}]}}}, "formation_energy_from_the_elements_in_mid_gap": {"about": "The guest comes from its element at 0 K, and any atom that it replaces returns to its own, so no compound limits their chemical potentials. The Fermi level is in the middle of HSE06's gap, and each method has its own lowest charge there. The elements have r²SCAN's structures and magnetic orders in each method, but for weak moments and moves worth under 0.05 eV, and any change that r²SCAN found in a larger supercell is added in each. Unless it's noted otherwise, the r²SCAN and rev-vdW-DF2 values are VASP's, shifted by our DFT code's difference from it on single points in r²SCAN. The HSE06 value comes from the same code and supercells as its levels, with no dispersion forces. The rev-vdW-DF2 value comes from single points in VASP on r²SCAN's structures and spins, at each charge within 0.5 eV of the lowest in r²SCAN. HSE06's and rev-vdW-DF2's formation energies haven't been checked against measurements.", "r²SCAN": {"program": "VASP, shifted towards our DFT code", "charge": -1, "energy_eV": 2.13}, "HSE06": {"program": "our DFT code", "charge": -1, "energy_eV": 2.16, "by_charge_with_fermi_level_at_valence_band_top_eV": {"0": 2.57, "−1": 3.08}}, "rev-vdW-DF2": {"program": "VASP, shifted towards our DFT code", "charge": -1, "energy_eV": 1.93}, "agreement": {"on_the_sign": "they agree", "spread_eV": 0.23, "spread_as_percent_of_the_mean_size": 11}}, "explaining_quantities": {"about": "These are for the first supercell, and the charges that came out stable, except those whose energy is only an estimate. Each functional relaxes from the last one's structure, and stops once it's predicted to gain under 8 meV more (16 in r²SCAN, after its first step), so distances may be a few hundredths of an Å off its own minimum, or still the last one's. One k-point can split bonds that should be equal, by as much as 6% for a soft centre in a narrow gap, and so a splitting of that size doesn't show a real distortion. A guest's move off its site may be false too. Orbitals are Kohn–Sham ones at the supercell's one k-point, which misses the band edges, and count from that functional's own valence-band top with no correction for the cell's charge, so they aren't transition levels. The nearest atoms needn't all be bonded.", "host_band_edges_on_r²SCAN's_structure_with_the_mean_potentials_aligned": {"r²SCAN": {"valence_band_top_eV": 0.0, "conduction_band_bottom_eV": 1.45}, "HSE06": {"valence_band_top_eV": -0.2, "conduction_band_bottom_eV": 1.65}}, "host_static_permittivity_in_r²SCAN_principal_values": [11.8, 11.8, 11.8], "r²SCAN": {"moments_and_shares": "within VASP's atomic spheres", "nearest_atoms_of_the_replaced_atom_Å": {"Al": [2.46, 2.45], "Ga": [2.46, 2.46]}, "by_charge": {"0": {"nearest_atoms_Å": {"Al": [2.58, 2.58], "Ga": [2.59, 2.63]}, "guest_off_its_site_Å": 0.07, "largest_move_of_a_host_atom_Å": 0.17, "percent_of_the_trapped_carrier_on_the_guest": 25}, "-1": {"no_atom_moved_in_this_functional": true, "nearest_atoms_Å": {"Al": [2.56, 2.57]}, "guest_off_its_site_Å": 0.03, "largest_move_of_a_host_atom_Å": 0.13, "the_cell's_moment_μB": 0, "highest_filled_orbital": {"eV": 0.26, "percent_on_the_guest": 20}, "lowest_empty_orbital": {"eV": 2.17, "percent_on_the_guest": 1}}}}, "HSE06": {"moments_and_shares": "Hirshfeld's and Voronoi's, in our DFT code", "nearest_atoms_of_the_replaced_atom_Å": {"Al": [2.46, 2.45], "Ga": [2.46, 2.46]}, "by_charge": {"+1": {"is_settled": false, "nearest_atoms_Å": {"Al": [2.58, 2.58], "Ga": [2.71, 2.76]}, "guest_off_its_site_Å": 0.14, "largest_move_of_a_host_atom_Å": 0.25, "the_cell's_moment_μB": 0, "highest_filled_orbital": {"eV": -0.14, "percent_on_the_guest": 19}, "lowest_empty_orbital": {"eV": 0.64, "percent_on_the_guest": 20}}, "0": {"nearest_atoms_Å": {"Al": [2.57, 2.57], "Ga": [2.63, 2.65]}, "guest_off_its_site_Å": 0.08, "largest_move_of_a_host_atom_Å": 0.17, "the_cell's_moment_μB": 1, "highest_filled_orbital": {"eV": 0.13, "percent_on_the_guest": 14}, "lowest_empty_orbital": {"eV": 0.78, "percent_on_the_guest": 21}}, "-1": {"no_atom_moved_in_this_functional": true, "nearest_atoms_Å": {"Al": [2.56, 2.57]}, "guest_off_its_site_Å": 0.03, "largest_move_of_a_host_atom_Å": 0.13, "the_cell's_moment_μB": 0, "highest_filled_orbital": {"percent_on_the_guest": 15}, "lowest_empty_orbital": {"percent_on_the_guest": 1}}}}, "DD-RSH-CAM": {"moments_and_shares": "Hirshfeld's and Voronoi's, in our DFT code", "nearest_atoms_of_the_replaced_atom_Å": {"Al": [2.45, 2.45], "Ga": [2.46, 2.46]}, "by_charge": {"+1": {"is_settled": false, "nearest_atoms_Å": {"Al": [2.58, 2.59], "Ga": [2.71, 2.76]}, "guest_off_its_site_Å": 0.15, "largest_move_of_a_host_atom_Å": 0.25, "the_cell's_moment_μB": 0, "highest_filled_orbital": {"eV": -0.11, "percent_on_the_guest": 19}, "lowest_empty_orbital": {"eV": 0.78, "percent_on_the_guest": 21}}, "0": {"nearest_atoms_Å": {"Al": [2.58, 2.58], "Ga": [2.64, 2.65]}, "guest_off_its_site_Å": 0.09, "largest_move_of_a_host_atom_Å": 0.18, "the_cell's_moment_μB": 1, "moment_on_the_guest_μB": 0.25, "highest_filled_orbital": {"eV": 0.16, "percent_on_the_guest": 15}, "lowest_empty_orbital": {"eV": 0.93, "percent_on_the_guest": 21}}, "-1": {"no_atom_moved_in_this_functional": true, "nearest_atoms_Å": {"Al": [2.56, 2.56]}, "guest_off_its_site_Å": 0.03, "largest_move_of_a_host_atom_Å": 0.13, "the_cell's_moment_μB": 0, "highest_filled_orbital": {"eV": 0.27, "percent_on_the_guest": 16}, "lowest_empty_orbital": {"eV": 2.6, "percent_on_the_guest": 1}}}}}, "structure": {"host": {"relaxed_in": "r²SCAN", "relaxed_by": "our DFT code", "cell": {"a": 4.014, "c": 5.669}, "sites": [["Ga", "1a", 0, 0, 0], ["Al", "1c", 0.5, 0.5, 0.5], ["As", "2g", 0, 0.5, 0.2507]], "starting_structure": "an ordered model of a disordered alloy, made by putting other elements into a structure from the Materials Project or the Crystallography Open Database and relaxing it with the learned potential PET-OMat"}, "defect_in_r²SCAN": {"supercell_vectors_Å": [[-4.014, -8.028, -5.669], [4.014, -8.028, 5.669], [-8.028, 4.014, 5.669]], "the_16_nearest_atoms_from_the_guest_by_charge_Å": {"0": [["Al", -2.15, -0.03, 1.43], ["Al", 2.14, 0.0, 1.43], ["Ga", 0.0, 2.01, -1.63], ["Ga", -0.01, -2.07, -1.62], ["As", -0.01, 3.96, -0.08], ["As", 0.02, -3.97, -0.05], ["As", -2.04, 2.01, 2.79], ["As", 2.05, -2.02, 2.8], ["As", 2.05, 2.03, 2.81], ["As", -2.04, -2.04, 2.81], ["As", -4.07, -0.02, -0.08], ["As", 4.08, 0.01, -0.04], ["As", 2.04, -2.03, -2.94], ["As", -2.04, 2.01, -2.96], ["As", 2.05, 2.02, -2.96], ["As", -2.05, -2.05, -2.96]], "-1": [["Ga", -0.01, 2.04, -1.49], ["Ga", 0.0, -2.04, -1.5], ["Al", 2.11, 0.02, 1.46], ["Al", -2.12, 0.0, 1.45], ["As", 0.02, -4.01, -0.04], ["As", 2.05, -2.01, 2.83], ["As", -0.02, 4.03, -0.05], ["As", -2.04, -2.02, 2.83], ["As", -2.04, 2.03, 2.83], ["As", 2.05, 2.03, 2.84], ["As", -4.06, -0.01, -0.05], ["As", 4.07, 0.03, 0.0], ["As", 2.03, -2.03, -2.9], ["As", -2.02, 2.04, -2.91], ["As", 2.01, 2.04, -2.91], ["As", -2.02, -2.05, -2.92]]}}}, "notes": {"on all the methods": ["Charges from +3 to −1 were calculated, in a supercell of 48 atoms whose images lie 10.6 Å apart. There, at one mean-value k-point, away from Γ, VASP relaxed 42 defect structures with PBEsol, and then, with r²SCAN, the best at each charge that the defect held. A relaxation stops, often at its first step in the second functional, once it is predicted to gain under 4 meV more in the first or 8 meV in the second (16 after its first step), and that gain is counted. One that runs out of steps may have up to 50 meV left. The size correction (after Kumagai and Oba) uses a static permittivity of 11.8. Of the structures in PBEsol, 16 began from random distortions, at charges of +2, +1, 0 and −1. Where PBEsol left other forms near the best there, the lowest few were relaxed in r²SCAN too. That stage found no clearly lower state that is counted.", "Only the nearest neighbours are listed, so longer bonds may be left out.", "Every value leaves out spin–orbit coupling, which in r²SCAN narrows the host's gap by 0.10 eV (7%).", "The host was relaxed with its symmetry kept. On a coarser k-mesh that both codes took, VASP's gap with the supercell's PAW files differs from our DFT code's in HSE06 by −0.003 eV (−0.2%), and in DD-RSH-CAM by −0.003 eV (−0.2%).", "DD-RSH-CAM's share of exact exchange comes from the electronic permittivity in r²SCAN, and wasn't made self-consistent. Fitted to the screening in the random-phase approximation on r²SCAN's bands, its inverse range is 1.20 Å⁻¹.", "The search can still miss a lower structure. In 91 settled defects of a random sample, twelve further random starting structures at each charge that they held lowered the least energy at some Fermi level by over 0.1 eV in 11, in r²SCAN's first supercell. The median of those falls was 0.4 eV (17% of the gap), and the largest 1.9 eV. Counting unstable charges too, 27 of 424 states fell by over 0.1 eV. This record's values include no such further random structures.", "To scale any error here, 0.1 eV is 5.4% of this crystal's gap in HSE06. The tests and other runs of ours that the methods' notes cite mostly used earlier builds of the programs."], "on r²SCAN": ["Aligned by the mean electrostatic potential, HSE06's valence-band top lies 0.20 eV below r²SCAN's, and its conduction-band bottom 0.19 eV above r²SCAN's, whose gap is 1.45 eV with the supercell's settings. Unless it is said below, a deep level stays put while those edges move, so its depth changes by that edge's shift.", "With r²SCAN, VASP also relaxed the states that are stable or nearly so in a larger supercell, of 96 atoms whose images lie 13.9 Å apart, and corrected them likewise. That changed their energies by +0.22 eV at +1, +0.11 eV at 0, +0.07 eV at 0 with the hole trapped and −0.03 eV at −1. In that cell they and the perfect crystal were last relaxed with four k-points in place of one, which by itself changed their energies by up to 0.07 eV, except that a state with a trapped or a widely spread carrier kept one, and takes that change from a state without it. The results include those changes, while the structures and the relaxation that follows a capture are the first cell's. Any other charge takes the change of the nearest one that was repeated without a trapped carrier. Counting from the valence-band top, the first cell alone gave (0/−1) at 0.67 eV.", "At the level (0/−1) the hole is localised on and around one Sn (one with 2 Al and 2 Ga neighbours), though it is at the point of spreading. Its energy is taken from the orbital that it empties, in the distorted cell with that orbital filled, since r²SCAN would spread it out, and moves with the valence-band top from r²SCAN to HSE06. It isn't known whether the defect can turn positive, since no starting structure put a second hole into the first one's distortion.", "At a charge of 0 the defect has the localised hole. 25% of its orbital is on one Sn, with 20% in all on two Ga and 17% in all on two As nearby.", "These energies put the crystal 4 meV per atom above its competing phases of other formulas, which is within the functional's error, so it is taken as level with them, which narrows the chemical potentials' range or fixes them.", "The following capture's numbers are only for information, and aren't settled, since the carrier is loosely trapped, and in an earlier test in GaN such a one's emission came out 0.8 eV too low, or 23% of its gap. At a charge of 0 the defect can capture an electron from the conduction-band bottom, which frees 1.27 eV. The atoms then move, by 1.7 amu^½ Å in mass-weighted distance, and give 0.19 eV to phonons, so the emission peaks at 1.08 eV. Of that relaxation, 0.04 eV is the correction for the cell's size, mostly for the ions' polarisation beyond it. The motion and its forces are only those within the cell. By the forces that set off that motion, the phonons' mean energy is 29 meV, and so the Huang–Rhys factor is 6.5. That makes the band 0.17 eV wide at half its height in the cold, and 0.24 eV at 300 K. The two states' parabolas cross 1.5 eV up, which is the classical barrier to capture without light. Any error in HSE06's gap passes into these energies.", "These numbers aren't settled, and are only for information.", "At a charge of +3 and +2, where it isn't stable, the last carriers may be the band's own, which only so small a cell holds near the defect. In GaN, two holes that spread as far over their neighbours as this one still came out about 0.2 eV too deep, or 6% of its gap, in the larger supercell.", "The chemical potentials rest on energies at 0 K in r²SCAN, by our DFT code, of the elements, the host and any competing phases, each relaxed within its symmetry and searched for lower magnetic states in small cells. Those phases were picked from lists of known and predicted crystals by earlier calculations and learned potentials' estimates, so one may have been missed. Unmeasured cells that seem to be only the host with a little of the guest weren't counted."], "on HSE06": ["Our DFT code then relaxed the perfect cell and eight of the defect's structures in HSE06, on the same lattice. The perfect cell's atoms hardly moved. That hardly changed the gap.", "A charge of +1 isn't counted, since its last carriers may belong to the host, and stay near the defect only in so small a cell. But it may be a real state of the defect.", "At each structure's end our DFT code searched for a lower electronic state, with the net spin free. The atoms were held in that search, so it can miss a state that is lower only once they have moved. For the states that count it found none more than 0.03 eV lower.", "With r²SCAN, VASP also relaxed the states that are stable or nearly so in a larger supercell, of 96 atoms whose images lie 13.9 Å apart, and corrected them likewise. That changed their energies by +0.22 eV at +1, +0.07 eV at 0 and −0.03 eV at −1. In that cell they and the perfect crystal were last relaxed with four k-points in place of one, which by itself changed their energies by up to 0.07 eV, except that a state with a trapped or a widely spread carrier kept one, and takes that change from a state without it. HSE06 wasn't run in that cell, and its energies at those charges are given the same changes. Any other charge takes the change of the nearest one that was repeated without a trapped carrier. Where its own hole is spread and not trapped, that state takes the change of the one without it.", "Counting from the valence-band top, the study from r²SCAN's energies, in the same gap, has (0/−1) at 0.58 eV. That study's energy at a charge of 0 isn't plain r²SCAN's, whose self-interaction tends to spread a carrier. The trapped hole's energy is taken from its orbital, as calculated in the same structure without that carrier.", "At a charge of 0, with one unpaired electron and 45% of the atoms' spin on one Sn, one Ga and one As, it has 2 Al at 2.57 Å and 2 Ga at 2.64 Å, where As had 2 Al at 2.45 Å and 2 Ga at 2.46 Å. At a charge of +1, it has 2 Al at 2.58 Å and 2 Ga at 2.71 to 2.76 Å, where As had 2 Al at 2.45 Å and 2 Ga at 2.46 Å.", "The defect's own relaxation in HSE06 gained 0.04 eV at +3, 0.04 eV at +2, 0.03 eV at +1, 0.01 eV at 0 and 0.00 eV at −1. With self-interaction taken out, the study in r²SCAN traps a hole 0.58 eV from the valence-band top, at a charge of 0. Methods can differ by half an eV or more on such a carrier, even on one structure.", "The atoms then move, by 1.9 amu^½ Å in mass-weighted distance, and give 0.24 eV to phonons, so the emission peaks at 1.10 eV. Of that relaxation, 0.04 eV is the correction for the cell's size, mostly for the ions' polarisation beyond it. The motion and its forces are only those within the cell. By the forces that set off that motion, the phonons' mean energy is 29 meV, and so the Huang–Rhys factor is 8.3. That makes the band 0.20 eV wide at half its height in the cold, and 0.28 eV at 300 K. The two states' parabolas cross 1.3 eV up, which is the classical barrier to capture without light. Any error in HSE06's gap passes into these energies. Stiff modes rule the phonons' mean energy, so the Huang–Rhys factor is a lower bound. This hybrid's light, as it's calculated here, wasn't checked against measurement. This capture's relaxation rests on one k-point in the first supercell, and has no usable check on more. ", "No starting structure put a second hole into the first one's distortion, so a state with two may lie lower than any here, which would deepen its level or add one."], "on DD-RSH-CAM": ["Our DFT code then relaxed the perfect cell and eight of the defect's structures in DD-RSH-CAM, on the same lattice. The perfect cell's atoms moved by up to 0.01 Å, which gained 0.01 eV, and the defect's structures were given the same moves beforehand. The valence-band top and the gap of 2.01 eV are DD-RSH-CAM's by our DFT code for the crystal's own cell, whose atoms were relaxed likewise, but on a k-mesh and with its symmetry kept. That narrowed the gap by 0.01 eV. DD-RSH-CAM's share of exact exchange falls from 100% at short range to 10% at long range, which is the inverse of the crystal's electronic permittivity, and is half way between at 0.4 Å.", "A charge of +1 isn't counted, since its last carriers may belong to the host, and stay near the defect only in so small a cell. But it may be a real state of the defect.", "At each structure's end our DFT code searched for a lower electronic state, with the net spin free. The atoms were held in that search, so it can miss a state that is lower only once they have moved. For the states that count it found none more than 0.03 eV lower.", "With r²SCAN, VASP also relaxed the states that are stable or nearly so in a larger supercell, of 96 atoms whose images lie 13.9 Å apart, and corrected them likewise. That changed their energies by +0.22 eV at +1, +0.07 eV at 0 and −0.03 eV at −1. In that cell they and the perfect crystal were last relaxed with four k-points in place of one, which by itself changed their energies by up to 0.07 eV, except that a state with a trapped or a widely spread carrier kept one, and takes that change from a state without it. DD-RSH-CAM wasn't run in that cell, and its energies at those charges are given the same changes. Any other charge takes the change of the nearest one that was repeated without a trapped carrier. Where its own hole is spread and not trapped, that state takes the change of the one without it.", "As the Fermi level rises through the gap, the defect's charge seems to go from +1 to 0, then −1. (+1/0) isn't settled, and came out 0.18 eV above the valence-band top and 1.83 eV below the conduction-band bottom. (0/−1) lies 0.61 eV above the valence-band top and 1.40 eV below the conduction-band bottom.", "Counting from the valence-band top, the study from r²SCAN's energies, in HSE06's gap of 1.8 eV, has (0/−1) at 0.58 eV. That puts (0/−1) 1.27 eV below HSE06's conduction-band bottom. That study's energy at a charge of 0 isn't plain r²SCAN's, whose self-interaction tends to spread a carrier. The trapped hole's energy is taken from its orbital, as calculated in the same structure without that carrier.", "At a charge of 0, with one unpaired electron and 45% of the atoms' spin on one Sn, one Ga and one As, it has 2 Al at 2.58 Å and 2 Ga at 2.64 Å, where As had 2 Al at 2.45 Å and 2 Ga at 2.46 Å. At a charge of +1, it has 2 Al at 2.58 Å and 2 Ga at 2.71 to 2.76 Å, where As had 2 Al at 2.45 Å and 2 Ga at 2.46 Å.", "The defect's own relaxation in DD-RSH-CAM gained 0.04 eV at +3, 0.04 eV at +2, 0.03 eV at +1, 0.01 eV at 0 and 0.00 eV at −1. With self-interaction taken out, the study in r²SCAN traps a hole 0.58 eV from the valence-band top, at a charge of 0. Methods can differ by half an eV or more on such a carrier, even on one structure.", "At a charge of 0 the defect can capture an electron from the conduction-band bottom, which frees 1.40 eV. Of that relaxation, 0.04 eV is the correction for the cell's size, mostly for the ions' polarisation beyond it. The motion and its forces are only those within the cell. By the forces that set off that motion, the phonons' mean energy is 29 meV, and so the Huang–Rhys factor is 8.4. That makes the band 0.20 eV wide at half its height in the cold, and 0.28 eV at 300 K. The two states' parabolas cross 1.4 eV up, which is the classical barrier to capture without light. Any error in DD-RSH-CAM's gap passes into these energies. Stiff modes rule the phonons' mean energy, so the Huang–Rhys factor is a lower bound. This hybrid's light, as it's calculated here, wasn't checked against measurement. This capture's relaxation rests on one k-point in the first supercell, and has no usable check on more. ", "No starting structure put a second hole into the first one's distortion, so a state with two may lie lower than any here, which would deepen its level or add one."]}, "run_times": ["HSE06 single point, with a search for lower states, in our DFT code, 2 runs (48 atoms): 100 to 102 s each on 8 vCPUs (AMD EPYC).", "HSE06 relaxation, with a search for lower states, in our DFT code, 9 runs (48 atoms): 65 to 778 s each on 8 vCPUs (AMD EPYC, Intel Xeon).", "HSE06 band edges of the host in our DFT code (4 atoms): 5 s on 16 vCPUs (AMD EPYC).", "HSE06 relaxation of the host's own cell in our DFT code (4 atoms): 9 s on 8 vCPUs (AMD EPYC).", "HSE06 band edges of the host in our DFT code (4 atoms): 15 s on 8 vCPUs (Intel Xeon).", "DD-RSH-CAM single point, with a search for lower states, in our DFT code, 2 runs (48 atoms): 183 to 231 s each on 8 vCPUs (AMD EPYC, Intel Xeon).", "DD-RSH-CAM relaxation, with a search for lower states, in our DFT code, 9 runs (48 atoms): 120 to 902 s each on 8 vCPUs (AMD EPYC, Intel Xeon).", "DD-RSH-CAM band edges of the host in our DFT code (4 atoms): 6 s on 16 vCPUs (AMD EPYC).", "DD-RSH-CAM relaxation of the host's own cell in our DFT code (4 atoms): 11 s on 8 vCPUs (AMD EPYC).", "DD-RSH-CAM band edges of the host in our DFT code (4 atoms): 22 s on 8 vCPUs (Intel Xeon).", "HSE06 single point of a reference in our DFT code, 2 runs (2 atoms): 12 to 28 s each on 8 vCPUs (AMD EPYC).", "r²SCAN single point, with a search for lower states, in our DFT code, 3 runs (48 atoms): 27 to 114 s each on 8 vCPUs (AMD EPYC, Intel Xeon).", "r²SCAN single point of a reference in our DFT code, 2 runs (2 atoms): 3 to 5 s each on 8 vCPUs (AMD EPYC)."]}